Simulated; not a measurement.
{"material": "amorphous SiO₂/largely crystalline HfO₂ with an oxide layer of 50% Lu and 50% P", "family": "dipole layers between amorphous silica and largely crystalline hafnia", "design": {"dopant": "P", "codopant": "Lu", "share": 50}, "added_cations_1e14_per_cm2": {"Lu": 3.63, "P": 3.63}, "method": "Learned potentials made this structure. NEP89 quenched the two films, and PET-MAD relaxed them, and then, with every mass set to 25 u, melted the middle of the stack at 5000 K, held it at 3200 K for 4.5 ps, cooled it to 1400 K in 9 ps and then to 100 K, and relaxed it. r²SCAN at 500 eV (PAW, Γ point, dipole correction) then relaxed it for up to 12 steps, towards 0.12 eV/Å. Atoms tagged 0 stayed where the potentials put them, and those tagged 2 moved as one body. The undoped stacks' and crystalline oxides' values were calculated beforehand in the DFT code, with the same PAW files. A threshold shift is the vacuum step of a blank, which is the same stack with a layer of HfO₂, less this stack's. In trials with P alone, no chain of bonds joined the silica to the hafnia in 3 of 16 cells. The shift of such a cell is that of two separate faces with the oxide between them, and not of a bonded gate stack.", "check_against_measurements": "This method missed its check: for six elements, differences between mean shifts were 0.32 V off, where 0.25 was allowed and predicting no change gives 0.44. That supports a large change's direction, and not its size. The other quantities are unchecked. No measured shift was compared for Lu. No measured shift was compared for P.", "limits": "There is no silicon channel, gate metal or fixed charge, and the layer was put at the interface by hand. The potentials have no explicit long-range electrostatics. PET-MAD's energies favour large dipoles more than r²SCAN's do, so it probably exaggerates differences between layers. The slab's free faces can set its gap. The melt's height is fixed by an assumed volume for each oxide, which the added thickness mostly repeats.", "note": "This is one small glass. Its step scatters from glass to glass by 0.6 to 1.2 V, depending on the layer, so only the mean of many is a prediction. A state's shares are as the DFT code divides it among the atoms, and another division would give other shares.", "zero_of_the_shifts": "The blank only adds HfO₂ to HfO₂, which should shift nothing, yet its vacuum step lies 0.26 ± 0.05 V from that of the stack with no layer, for an unknown cause. So the zero of these shifts is unsure by about that much, and those from the blank were mostly more negative than the measured ones.", "threshold_shift_of_all_cells_V": {"mean": -0.295, "standard_error": 0.094, "cells": 126, "mean_from_the_stack_with_no_layer": -0.034}, "r2SCAN": {"vacuum_step_hafnia_less_silica_eV": -1.691, "slab_gap_eV": 3.749, "highest_filled_state_shares": {"O": 0.92, "Si": 0.02, "Hf": 0.0, "P": 0.0, "Lu": 0.05}, "lowest_empty_state_shares": {"O": 0.4, "Si": 0.0, "Hf": 0.59, "P": 0.0, "Lu": 0.01}, "threshold_shift_V": -0.237, "largest_force_left_eV_per_angstrom": 0.098, "dopants": {"Lu": {"effective_coordination_number": 5.14, "oxygen_bond_angstrom": 2.219, "share_of_its_oxygens_on_Si": 0.19, "share_of_its_oxygens_on_Hf": 0.62}, "P": {"effective_coordination_number": 3.95, "oxygen_bond_angstrom": 1.539, "share_of_its_oxygens_on_Si": 0.19, "share_of_its_oxygens_on_Hf": 0.44}}, "Si_O_Si_bridges": 43, "oxygens_on_one_Si": 10, "O_O_bonds": 0}, "structure_from_the_learned_potentials": {"cell_angstrom": [10.5, 10.5, 30.0], "elements": "O O O O Si O O Si Si Si O O Si O O O O Si Si O O O O O Si Si O Si O O O O O Si Si Si O Si Si Si Si O O O O O O Si O O O O O O O O O O Si Si Si O O Si O O Si O O O Si O O O O O Hf O O Hf O O O O Hf O O O O O O O Hf O Hf O Hf O O Hf O O Hf Hf Hf Hf O Hf Hf O O Hf O O Hf O O O O O O Hf Hf O Hf O O O O O Hf Hf Hf O O Hf O Hf O O Hf O O O O O O O P O O O O O O O P P Lu O O P Lu O Lu Lu O O", "tags": "101101000001100010010001011001010111111110001101100101011110111010010001211112222122122111112211122211121112211212122121211121121212222212211222111111111111111111111111", "positions_angstrom": [[2.648, 7.137, 10.074], [8.428, 9.501, 7.526], [1.343, 2.506, 9.618], [6.859, 6.222, 17.018], [6.46, 1.243, 6.05], [5.065, 7.832, 10.632], [7.334, 5.438, 5.766], [0.918, 10.482, 6.564], [5.293, 10.36, 8.294], [8.407, 6.592, 6.225], [3.147, 2.494, 6.133], [5.937, 5.229, 12.375], [6.056, 9.082, 10.67], [2.041, 4.934, 6.103], [6.105, 4.55, 8.016], [6.341, 0.931, 7.642], [5.287, 10.313, 9.904], [0.314, 2.493, 8.376], [7.405, 8.448, 8.222], [1.486, 10.468, 10.248], [0.814, 1.424, 7.286], [8.409, 8.034, 5.394], [5.873, 8.886, 7.833], [4.584, 5.341, 10.062], [0.693, 5.272, 6.97], [7.015, 9.491, 13.639], [5.638, 1.941, 12.517], [3.574, 0.929, 6.178], [9.287, 2.164, 8.77], [5.453, 2.927, 10.023], [3.861, 0.274, 7.654], [0.118, 7.178, 13.207], [2.281, 0.068, 5.666], [0.454, 9.567, 9.343], [10.43, 5.739, 12.406], [7.532, 4.746, 12.7], [3.73, 4.13, 13.3], [1.131, 6.722, 9.733], [9.018, 1.216, 10.089], [5.701, 1.438, 14.111], [9.685, 8.133, 14.149], [7.872, 6.982, 7.717], [10.147, 10.115, 5.615], [5.003, 0.852, 5.38], [6.304, 9.464, 12.188], [0.255, 8.062, 9.861], [0.218, 3.897, 7.635], [6.46, 2.376, 11.211], [2.117, 1.922, 12.083], [9.927, 5.966, 6.2], [1.153, 6.205, 8.198], [3.765, 6.38, 12.337], [7.592, 0.254, 5.389], [0.63, 4.515, 13.255], [3.555, 4.084, 8.143], [7.48, 1.257, 10.564], [4.986, 5.977, 14.512], [7.568, 3.446, 11.761], [1.192, 1.462, 10.874], [6.264, 4.364, 6.384], [4.016, 6.667, 10.725], [9.516, 10.255, 9.616], [0.594, 5.737, 10.911], [4.898, 4.13, 9.057], [10.092, 1.594, 11.27], [6.743, 2.852, 5.935], [3.355, 4.049, 6.518], [8.478, 8.835, 13.346], [0.94, 9.397, 7.768], [4.732, 4.597, 5.829], [8.635, 9.6, 5.917], [7.381, 8.602, 9.844], [4.506, 9.538, 22.805], [10.344, 3.806, 17.405], [0.961, 4.575, 20.101], [0.912, 7.562, 20.401], [9.741, 3.953, 19.329], [7.275, 0.791, 24.565], [1.977, 9.536, 22.599], [0.735, 2.538, 24.187], [7.275, 7.794, 24.576], [2.91, 6.34, 18.542], [7.275, 4.287, 24.571], [4.832, 4.292, 24.613], [2.141, 2.645, 20.335], [4.832, 7.786, 24.616], [4.51, 2.54, 22.8], [8.552, 7.882, 20.995], [8.012, 0.739, 20.869], [6.199, 4.882, 19.728], [9.99, 1.019, 17.358], [0.159, 2.181, 19.989], [5.98, 2.539, 24.194], [9.754, 9.537, 22.808], [1.968, 3.074, 13.671], [9.074, 5.986, 19.019], [6.671, 2.901, 20.166], [4.833, 0.79, 24.616], [7.226, 6.047, 22.616], [5.979, 9.538, 24.197], [8.442, 4.256, 20.984], [3.339, 7.787, 21.007], [9.888, 8.09, 19.229], [0.73, 6.039, 24.19], [9.352, 0.793, 19.164], [2.123, 9.41, 20.484], [8.33, 9.468, 18.913], [3.392, 7.788, 23.085], [5.974, 6.039, 24.197], [3.464, 7.282, 16.322], [0.312, 9.928, 19.732], [8.639, 7.79, 23.098], [8.196, 2.59, 18.944], [7.225, 9.54, 22.612], [7.56, 6.085, 20.523], [4.509, 6.04, 22.797], [10.087, 4.292, 24.618], [0.082, 7.701, 17.521], [2.028, 7.792, 24.563], [5.308, 2.519, 18.943], [9.755, 6.042, 22.804], [1.054, 2.112, 16.876], [7.071, 9.394, 20.482], [2.867, 0.815, 20.934], [3.395, 4.29, 23.082], [6.223, 7.54, 20.006], [3.217, 9.538, 18.82], [1.982, 2.541, 22.599], [3.304, 4.262, 20.952], [2.028, 4.285, 24.556], [2.281, 6.058, 20.482], [3.397, 0.789, 23.082], [8.643, 4.29, 23.096], [10.088, 0.79, 24.616], [9.758, 2.542, 22.804], [0.734, 9.536, 24.189], [4.508, 0.398, 14.328], [8.645, 0.79, 23.094], [2.028, 0.786, 24.553], [2.468, 2.876, 15.596], [6.882, 6.571, 15.174], [1.979, 6.045, 22.603], [10.086, 7.787, 24.62], [7.23, 2.544, 22.61], [0.784, 1.247, 14.477], [5.627, 2.575, 15.237], [5.494, 10.292, 19.57], [1.605, 5.572, 16.399], [2.929, 6.017, 16.961], [8.956, 7.119, 15.219], [1.839, 0.037, 16.301], [7.578, 4.885, 14.296], [2.248, 9.533, 14.1], [2.389, 2.385, 18.335], [4.527, 0.415, 17.221], [7.093, 0.51, 14.169], [4.643, 9.883, 18.351], [4.598, 5.374, 13.191], [10.035, 5.935, 16.735], [8.81, 5.61, 12.185], [10.444, 9.368, 14.924], [1.221, 10.305, 14.892], [3.951, 9.371, 15.535], [6.222, 8.493, 14.685], [5.284, 6.539, 18.339], [4.402, 2.695, 16.957], [5.232, 8.651, 17.654], [4.046, 4.934, 17.008]]}, "structure_after_r2SCAN": {"cell_angstrom": [10.5, 10.5, 30.0], "elements": "O O O O Si O O Si Si Si O O Si O O O O Si Si O O O O O Si Si O Si O O O O O Si Si Si O Si Si Si Si O O O O O O Si O O O O O O O O O O Si Si Si O O Si O O Si O O O Si O O O O O Hf O O Hf O O O O Hf O O O O O O O Hf O Hf O Hf O O Hf O O Hf Hf Hf Hf O Hf Hf O O Hf O O Hf O O O O O O Hf Hf O Hf O O O O O Hf Hf Hf O O Hf O Hf O O Hf O O O O O O O P O O O O O O O P P Lu O O P Lu O Lu Lu O O", "tags": "101101000001100010010001011001010111111110001101100101011110111010010001211112222122122111112211122211121112211212122121211121121212222212211222111111111111111111111111", "positions_angstrom": [[2.687, 7.172, 10.046], [8.428, 9.501, 7.526], [1.355, 2.502, 9.604], [6.929, 6.199, 16.904], [6.46, 1.243, 6.05], [5.121, 7.812, 10.622], [7.334, 5.438, 5.766], [0.918, 10.482, 6.564], [5.293, 10.36, 8.294], [8.407, 6.592, 6.225], [3.147, 2.494, 6.133], [6.008, 5.221, 12.287], [6.077, 9.085, 10.65], [2.041, 4.934, 6.103], [6.105, 4.55, 8.016], [6.341, 0.931, 7.642], [5.287, 10.309, 9.9], [0.314, 2.493, 8.376], [7.405, 8.448, 8.222], [1.515, 10.446, 10.232], [0.814, 1.424, 7.286], [8.409, 8.034, 5.394], [5.873, 8.886, 7.833], [4.577, 5.331, 10.063], [0.693, 5.272, 6.97], [7.1, 9.474, 13.57], [5.736, 1.961, 12.494], [3.574, 0.929, 6.178], [9.287, 2.164, 8.77], [5.463, 2.917, 10.003], [3.861, 0.274, 7.654], [0.207, 7.157, 13.109], [2.281, 0.068, 5.666], [0.474, 9.548, 9.343], [10.494, 5.71, 12.34], [7.606, 4.726, 12.598], [3.807, 4.093, 13.192], [1.173, 6.725, 9.72], [9.046, 1.198, 10.078], [5.805, 1.412, 14.059], [9.754, 8.107, 14.027], [7.872, 6.982, 7.717], [10.147, 10.115, 5.615], [5.003, 0.852, 5.38], [6.345, 9.49, 12.152], [0.277, 8.047, 9.877], [0.218, 3.897, 7.635], [6.508, 2.368, 11.153], [2.195, 1.895, 12.018], [9.927, 5.966, 6.2], [1.153, 6.205, 8.198], [3.817, 6.379, 12.32], [7.592, 0.254, 5.389], [0.669, 4.489, 13.212], [3.555, 4.084, 8.143], [7.503, 1.222, 10.533], [5.07, 5.903, 14.446], [7.642, 3.447, 11.638], [1.224, 1.44, 10.842], [6.264, 4.364, 6.384], [4.04, 6.679, 10.705], [9.542, 10.24, 9.604], [0.688, 5.688, 10.868], [4.898, 4.13, 9.057], [10.13, 1.568, 11.257], [6.743, 2.852, 5.935], [3.355, 4.049, 6.518], [8.552, 8.815, 13.225], [0.94, 9.397, 7.768], [4.732, 4.597, 5.829], [8.635, 9.6, 5.917], [7.408, 8.612, 9.837], [4.488, 9.491, 22.64], [10.391, 3.754, 17.247], [0.976, 4.524, 19.93], [0.916, 7.505, 20.246], [9.759, 3.898, 19.152], [7.257, 0.745, 24.4], [1.959, 9.49, 22.434], [0.717, 2.492, 24.022], [7.256, 7.747, 24.412], [2.917, 6.285, 18.38], [7.256, 4.24, 24.406], [4.813, 4.246, 24.449], [2.142, 2.601, 20.178], [4.813, 7.74, 24.451], [4.492, 2.494, 22.635], [8.569, 7.834, 20.832], [8.015, 0.706, 20.705], [6.234, 4.829, 19.562], [10.029, 0.968, 17.201], [0.165, 2.133, 19.84], [5.962, 2.492, 24.029], [9.735, 9.491, 22.643], [2.044, 3.067, 13.571], [9.106, 5.935, 18.861], [6.727, 2.834, 20.029], [4.815, 0.744, 24.451], [7.208, 6.0, 22.451], [5.96, 9.491, 24.032], [8.46, 4.201, 20.82], [3.34, 7.737, 20.843], [9.911, 8.039, 19.062], [0.711, 5.992, 24.025], [9.372, 0.744, 18.988], [2.123, 9.362, 20.323], [8.349, 9.422, 18.751], [3.374, 7.742, 22.92], [5.956, 5.993, 24.032], [3.518, 7.206, 16.165], [0.332, 9.872, 19.553], [8.621, 7.744, 22.934], [8.22, 2.538, 18.767], [7.206, 9.493, 22.447], [7.595, 6.033, 20.353], [4.491, 5.994, 22.632], [10.069, 4.246, 24.453], [0.157, 7.624, 17.38], [2.01, 7.745, 24.398], [5.329, 2.445, 18.852], [9.737, 5.995, 22.639], [1.09, 2.06, 16.727], [7.095, 9.343, 20.312], [2.857, 0.764, 20.781], [3.377, 4.243, 22.917], [6.26, 7.487, 19.839], [3.228, 9.492, 18.668], [1.963, 2.494, 22.434], [3.305, 4.217, 20.796], [2.01, 4.239, 24.391], [2.284, 6.008, 20.318], [3.378, 0.742, 22.917], [8.624, 4.244, 22.932], [10.07, 0.743, 24.452], [9.739, 2.496, 22.639], [0.715, 9.49, 24.024], [4.602, 0.376, 14.238], [8.627, 0.743, 22.929], [2.01, 0.74, 24.388], [2.542, 2.818, 15.48], [6.954, 6.528, 15.064], [1.96, 5.998, 22.438], [10.068, 7.74, 24.456], [7.212, 2.498, 22.445], [0.841, 1.212, 14.344], [5.72, 2.541, 15.189], [5.504, 10.221, 19.428], [1.669, 5.496, 16.221], [2.978, 5.951, 16.806], [9.018, 7.089, 15.086], [1.892, -0.003, 16.169], [7.657, 4.834, 14.197], [2.311, 9.512, 13.961], [2.414, 2.322, 18.193], [4.562, 0.364, 17.089], [7.192, 0.482, 14.128], [4.655, 9.822, 18.207], [4.672, 5.34, 13.108], [10.095, 5.871, 16.573], [8.878, 5.608, 12.099], [10.513, 9.335, 14.801], [1.285, 10.275, 14.759], [4.009, 9.32, 15.39], [6.314, 8.446, 14.59], [5.318, 6.466, 18.191], [4.435, 2.628, 16.859], [5.241, 8.592, 17.513], [4.092, 4.868, 16.887]]}, "run_times": ["melt and quench of 2 cells with the learned potential PET-MAD, 64 runs (168 atoms): 2,691 to 5,800 s each on 4 vCPUs (AMD EPYC, Intel Xeon).", "r²SCAN relaxation, 128 runs (168 atoms): 142 to 1,393 s each on 16 vCPUs (AMD EPYC, Intel Xeon).", "HSE06 single point, 4 runs (168 atoms): 432 to 876 s each on 16 vCPUs (AMD EPYC, Intel Xeon)."]}